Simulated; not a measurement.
{"formula": "RbBiGeSe3", "space_group": "P2_1/m", "property": "orbital make-up of the electronic states", "method": {"name": "r²SCAN+rVV10, with Löwdin's projections of the states", "program": "our DFT code", "known_error": "In our tests on 61 crystals, our DFT code and VASP agreed within 0.05 eV on a centre and 1 point on a share nine times in ten, but another choice of orbitals often changes a share by 10 to 60% of itself, and typically moves a centre by 0.1 eV, or by 0.3 for an early metal's d and 0.7 for a metal's p."}, "notes": ["Our DFT code projects the states on free atoms' orbitals, made orthogonal by Löwdin's method, and our own script averages over energy, so counts and shares are approximate.", "A shell's centre is the mean energy of the middle 80% of its filled states, over all its element's atoms, and its marks are the means around their 10% and 90% points. Its count includes its share of the bonds, so a formally empty shell has one too.", "Energies are from the valence-band top, and states are counted down to −17 eV. A shell may have gaps between its marks, so its centre is a mean and needn't be a level. Weight in a distant band can pull a mark far out, and the centre too.", "The shares of the highest filled and the lowest empty state are means over any states that are degenerate with them. Those within 0.3 eV can differ, since a flatter band nearby can outweigh that state.", "The rest of the states lies in shells that aren't named, such as most elements' outer s, or in no orbital, as between the atoms. Most metals' empty p shells aren't projected on, so their neighbours' counts and shares take in part of that weight.", "These states are calculated without spin–orbit coupling, which would split Bi 6p, Rb 4p and Se 4p.", "The remaining notes are on the crystal's structure and ground state.", "Without spin–orbit coupling, the gap in r²SCAN+rVV10 of a compound of Pb, Bi or Po can be far wider than the real one, as it is in PbTe and Bi₂Te₃.", "With spin–orbit coupling a gap in r²SCAN+rVV10 is usually too narrow, so it needn't be nearer the real one than the gap without."], "values": {"filled_shells": {"Rb 4p": {"electrons_per_atom": 6.0, "centre_eV": -11.2, "lower_mark_eV": -11.4, "upper_mark_eV": -11.1}, "Bi 6s": {"electrons_per_atom": 2.0, "centre_eV": -10.19, "lower_mark_eV": -13.8, "upper_mark_eV": -2.9}, "Bi 6p": {"electrons_per_atom": 2.2, "centre_eV": null, "lower_mark_eV": null, "upper_mark_eV": -2.3}, "Ge 4s": {"electrons_per_atom": 1.7, "centre_eV": -7.24, "lower_mark_eV": -11.9, "upper_mark_eV": -0.9}, "Ge 4p": {"electrons_per_atom": 2.2, "centre_eV": null, "lower_mark_eV": null, "upper_mark_eV": -1.1}, "Se 4p": {"electrons_per_atom": 4.6, "centre_eV": -2.29, "lower_mark_eV": -5.0, "upper_mark_eV": -0.8}}, "shares_within_0.3_eV_of_the_valence_band_top_percent": {"Se 4p": 65, "Ge 4s": 19, "Ge 4p": 9, "Bi 6s": 2, "Bi 6p": 1, "the rest": 4}, "shares_within_0.3_eV_of_the_conduction_band_bottom_percent": {"Ge 4p": 43, "Se 4p": 15, "Bi 6p": 14, "Ge 4s": 9, "the rest": 18}, "shares_of_the_highest_filled_state_percent": {"Se 4p": 68, "Ge 4s": 19, "Ge 4p": 9, "Bi 6s": 2, "the rest": 3}, "shares_of_the_lowest_empty_state_percent": {"Ge 4p": 49, "Bi 6p": 11, "Se 4p": 9, "Ge 4s": 9, "the rest": 22}}, "structure": {"cell": {"a": 8.736, "b": 4.039, "c": 11.358, "beta": 110.31}, "sites": [["Rb", "2e", 0.2423, 0.25, 0.2907], ["Bi", "2e", 0.6336, 0.25, 0.1561], ["Ge", "2e", 0.1221, 0.25, 0.5547], ["Se", "2e", 0.1028, 0.25, 0.765], ["Se", "2e", 0.6195, 0.25, 0.8983], ["Se", "2e", 0.6718, 0.25, 0.4259]], "relaxed_in": "r²SCAN+rVV10", "starting_structure": "a calculated one from the Alexandria database"}, "ground_state": {"method": "r²SCAN+rVV10", "program": "our DFT code", "energy_above_hull_meV_per_atom": 39, "magnetic_order": "none"}, "notes_on_the_results": {"notes": ["Part of Bi 6p lies far down, among the s bands, which pull its lower mark down to −11.4 eV, and can pull its centre too, which comes out at −4.20 eV, so neither is given as a value.", "Part of Ge 4p lies far down, among the s bands, which pull its lower mark down to −11.9 eV, and can pull its centre too, which comes out at −3.92 eV, so neither is given as a value.", "The highest energy at which Rb 4p holds most of the states is −11.05 eV, and the next band begins 0.30 eV above that."]}, "run_times": {"this_property": ["Our DFT code, r²SCAN+rVV10 single point with density of states (12 atoms, 54 k-points, 588-point k-mesh for the density of states): 73 s on 16 vCPUs (Intel Xeon)."]}}